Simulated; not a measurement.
{"formula": "SrY5", "space_group": "Amm2", "property": "relaxed structure and formation energy", "method": {"name": "r²SCAN", "program": "dft", "known_error": "On alloys and other crystals with few anions or none in our tests, it missed measured formation enthalpies by 0.05 eV per atom and volumes by 1.5% on average. Its competing phases and elements may have used any of our builds. Put on one zero, their energies agreed within 0.13 meV per atom in nine of ten, but about one magnetic run in fifty ended in another state."}, "notes": ["A learned potential took the relaxation's first steps, and DFT finished it. No distortion of lower symmetry was looked for, except any that an order of spins or orbitals brings, so the crystal may be unstable against one.", "The hull is built from a list of measured and predicted phases of these elements, in the same method. Most of those were relaxed by a learned potential and then loosely by DFT, which in a few left the potential's cell as it was.", "In our tests the cohesive energies of 22 transition metals missed by 0.4 eV per atom on average, and a compound carries its elements' errors in proportion.", "The states at the Fermi level are averaged over about 0.1 eV.", "A label such as Y1 counts that element's sites, in the structure's order.", "Our list of phases has no other structure of this formula, so none was compared.", "r²SCAN can give a metal moments that are too large, or that the real one lacks, and can choose the wrong order."], "values": {"formation_energy_eV_per_atom": 0.101, "energy_above_hull_meV_per_atom": 101, "cohesive_energy_eV_per_atom": 3.63, "band_gap_eV": 0.0, "states_at_fermi_level_per_eV_per_atom": 0.93, "unenhanced_sommerfeld_coefficient_mJ_per_K2_per_mol_of_atoms": 2.18, "density_g_per_cm3": 4.09, "volume_Å3_per_atom": 36.05, "magnetic_order": "ferromagnetic", "kind_of_order_is_decided_in_this_method": true, "net_moment_μB_per_formula_unit": 4.14, "dimensions_of_bonding": 3, "is_polar": true, "nearest_neighbours_Å": {"Y–Y": 3.55, "Sr–Sr": 3.69}, "neighbours": {"Sr": "2 Sr at 3.69 Å and 10 Y at 3.73 to 3.83 Å [anticuboctahedron]", "Y1": "10 Y at 3.55 to 3.70 Å and 2 Sr at 3.83 Å [anticuboctahedron]", "Y2": "10 Y at 3.55 to 3.72 Å and 2 Sr at 3.81 Å [anticuboctahedron]", "Y3": "10 Y at 3.67 to 3.87 Å and 2 Sr at 3.73 Å [anticuboctahedron]", "Y4": "8 Y at 3.64 to 3.87 Å and 4 Sr at 3.74 Å [anticuboctahedron]", "Y5": "12 Y at 3.64 to 3.69 Å [anticuboctahedron]"}, "lowest_mixture_of_other_formulas": [{"formula": "Y", "share_of_atoms": 0.833}, {"formula": "Sr", "share_of_atoms": 0.167}], "energy_above_that_mixture_meV_per_atom": 101}, "structure": {"cell": {"a": 6.037, "b": 3.686, "c": 19.438}, "sites": [["Sr", "2a", 0, 0, 0], ["Y", "2a", 0, 0, 0.3275], ["Y", "2a", 0, 0, 0.6715], ["Y", "2b", 0.5, 0, 0.1128], ["Y", "2b", 0.5, 0, 0.4377], ["Y", "2b", 0.5, 0, 0.7759]], "relaxed_in": "r²SCAN", "before_relaxation": {"source": "a calculated one from the Alexandria database", "space_group": "Amm2", "cell": {"a": 5.826, "b": 3.67, "c": 19.536}, "sites": [["Sr", "2a", 0, 0, 0], ["Y", "2a", 0, 0, 0.3266], ["Y", "2a", 0, 0, 0.6718], ["Y", "2b", 0.5, 0, 0.1135], ["Y", "2b", 0.5, 0, 0.4355], ["Y", "2b", 0.5, 0, 0.7751]]}}, "notes_on_the_results": {"notes": ["The formation energy is relative to fcc Sr (ferromagnetic in r²SCAN, unlike the real metal; the moments lower that metal by about 8 meV per Sr atom) and hcp Y (ferromagnetic in r²SCAN, unlike the real metal; the moments lower that metal by about 40 meV per Y atom)."]}, "run_times": {"relaxation_and_ground_state": ["The learned potential PET-MAD, first guess at the structure, which DFT may not use (6 atoms): 15 s on 4 vCPUs (AMD EPYC).", "r²SCAN single point, 13 runs (6 atoms): from 14 s (288 k-points, light settings) to 2.0 min (288 k-points, spin-polarised, light settings) on 4 vCPUs (Intel Xeon), summing to 13 min.", "r²SCAN single point (12 atoms, 144 k-points, spin-polarised, light settings): 26 s on 16 vCPUs (Intel Xeon).", "r²SCAN relaxation, 5 runs: from 15 s (6 atoms, 240 k-points, spin-polarised, 6 steps) to 57 s (12 atoms, 240 k-points, spin-polarised, 4 steps) on 16 vCPUs (AMD EPYC), summing to 2.3 min.", "r²SCAN relaxation (6 atoms, 160 k-points, 6 steps): 63 s on 4 vCPUs (Intel Xeon).", "r²SCAN single point with band energies (6 atoms, 480 k-points, bands at 186 k-points, spin-polarised): 22 s on 16 vCPUs (AMD EPYC).", "Together these used 1.8 vCPU-hours."]}}